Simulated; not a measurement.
{"formula": "CoO2", "space_group": "C2/m", "property": "infrared spectrum", "method": {"name": "r²SCAN+U+rVV10 (U = 2.3 eV on Co), from the harmonic vibrations at Γ and the Born charges, with those charges from Berry phases, and with the electronic permittivity in HSE06", "program": "dft", "known_error": "In our tests of r²SCAN on 200 measured infrared and Raman lines of 41 crystals, half of the frequencies were within 1.6% and nine in ten within 7%, soft ones worst, but no intensity was compared with a measurement; none of those tests was on a magnet."}, "notes": ["Only a few kinds of bond are examined in naming a mode's motion, so it may also stretch others.", "The lines are at their harmonic, transverse frequencies. Stability away from Γ wasn't calculated. Intensities are areas, averaged over directions and for a mole of the formula as it's written. A relative one has the largest as 100, and is null where symmetry forbids the line. Brackets give the direction of the field that is absorbed. Only the main shares of the kinetic energy are given.", "The remaining notes are on the crystal's structure and ground state.", "In our tests on oxides, the gap in r²SCAN with a U missed measured ones by 0.5 eV on average, and was about as often too wide as too narrow.", "r²SCAN+U+rVV10 can choose the wrong magnetic order, or give one to a crystal that really has none."], "caution": "Some of these results are doubtful; see the notes after them.", "values": {"infrared_active_lines": 3, "strongest_line_cm-1": 593, "its_intensity_km_per_mol": 1189, "total_intensity_km_per_mol": 2204, "highest_polar_longitudinal_frequency_cm-1": 736, "lines": [{"frequency_cm-1": 528, "symmetry": "Bg", "relative_intensity": null, "raman_active": true, "kinetic_energy": "O 100%"}, {"frequency_cm-1": 529, "symmetry": "Ag", "relative_intensity": null, "raman_active": true, "kinetic_energy": "O 100%"}, {"frequency_cm-1": 593, "symmetry": "Au (∥ b)", "relative_intensity": 100, "raman_active": false, "kinetic_energy": "O 65%, Co 35%", "motion": "stretches Co–O"}, {"frequency_cm-1": 593, "symmetry": "Bu (⊥ b)", "relative_intensity": 6, "raman_active": false, "kinetic_energy": "O 65%, Co 35%"}, {"frequency_cm-1": 596, "symmetry": "Ag", "relative_intensity": null, "raman_active": true, "kinetic_energy": "O 100%"}, {"frequency_cm-1": 615, "symmetry": "Bu (⊥ b)", "relative_intensity": 79, "raman_active": false, "kinetic_energy": "O 65%, Co 35%", "motion": "stretches Co–O"}]}, "structure": {"cell": {"a": 4.895, "b": 2.783, "c": 5.425, "beta": 126.36}, "sites": [["Co", "2a", 0, 0, 0], ["O", "4i", 0.4726, 0, 0.2129]], "relaxed_in": "r²SCAN+U+rVV10 (U = 2.3 eV on Co)", "starting_structure": "a calculated one from the Materials Project"}, "ground_state": {"method": "r²SCAN+U+rVV10", "program": "dft", "energy_above_hull_meV_per_atom": 200, "magnetic_order": "antiferromagnetic"}, "notes_on_the_results": {"notes": ["The field's k-mesh was a little too coarse. So HSE06's response is corrected by half of the change that PBEsol+U shows from that mesh to a converged one, since HSE06's electronic permittivity changed by about that share in our tests. Uncorrected, the mean electronic permittivity is 8.08. In our tests HSE06's electronic permittivity was 5% below the measured one in MnO, and 7 to 25% below PBEsol+U's in four oxides.", "By symmetry, the optical modes are 2Ag + Bg, seen in Raman spectra alone; and Au + 2Bu, seen in infrared spectra alone.", "The Born charges, as means over directions and each element's atoms, are 3.55 for Co and −1.77 for O. A line's dipole needn't follow from the mean Born charges, since their principal values run from 1.09 to 5.03 for Co and from −2.51 to −0.54 for O.", "The remaining notes are on the crystal's structure and ground state.", "The crystal's relaxation moved far from the starting structure.", "The crystal's structure is within 0.1 Å of space group R-3m.", "Another structure of this formula, one from our own calculations in space group Pnnm, lies 85 meV per atom below the crystal.", "Another structure of this formula, in space group C2/m, lies 52 meV per atom below the crystal."]}, "run_times": {"this_property": ["r²SCAN+U+rVV10 finite-difference Γ-point phonons with their ground state (6 atoms, 270 k-points, spin-polarised): 13 min on 16 vCPUs (AMD EPYC).", "r²SCAN+U+rVV10 single point with Berry-phase polarisation, 7 runs (6 atoms, 726 k-points, spin-polarised): 22 to 88 s each on 16 vCPUs (AMD EPYC), summing to 6.3 min.", "HSE06 single point (6 atoms, 80 k-points, spin-polarised): 73 s on 16 vCPUs (AMD EPYC).", "HSE06 DFPT permittivity and Born charges with their ground state (6 atoms, 80 k-points, spin-polarised): 10 min on 16 vCPUs (AMD EPYC).", "PBEsol+U single point, 5 runs (6 atoms, spin-polarised): from 5 s (160 k-points) to 10 s (648 k-points) on 4 vCPUs (AMD EPYC), summing to 37 s.", "PBEsol+U search for the lowest filling of the orbitals, 2 runs (6 atoms, 48 k-points, spin-polarised, light settings): 3 to 13 s each on 4 vCPUs (AMD EPYC).", "PBEsol+U single point with band energies (6 atoms, 648 k-points, bands at 553 k-points, spin-polarised): 13 s on 16 vCPUs (AMD EPYC).", "PBEsol+U single point with band energies, 2 runs (6 atoms, 648 k-points, spin-polarised): 11 s (bands at 30 k-points) and 12 s (bands at 39 k-points) on 4 vCPUs (AMD EPYC).", "PBEsol+U DFPT permittivity and Born charges with their ground state (6 atoms, 80 k-points, spin-polarised): 36 s on 4 vCPUs (AMD EPYC).", "PBEsol+U DFPT permittivity and Born charges with their ground state (6 atoms, 432 k-points, 576-point k-mesh for the field's response in a reduced basis, 1,344-point k-mesh for the sum of the electric susceptibility, spin-polarised): 2.1 min on 16 vCPUs (AMD EPYC).", "Together these used 8.8 vCPU-hours."]}}